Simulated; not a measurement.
{"material": "amorphous SiO₂/largely crystalline HfO₂ with an oxide layer of 50% Tm and 50% Zr", "family": "dipole layers between amorphous silica and largely crystalline hafnia", "design": {"dopant": "Tm", "codopant": "Zr", "share": 50}, "added_cations_1e14_per_cm2": {"Tm": 3.63, "Zr": 3.63}, "method": "Learned potentials made this structure. NEP89 quenched the two films, and PET-MAD relaxed them, and then, with every mass set to 25 u, melted the middle of the stack at 5000 K, held it at 3200 K for 4.5 ps, cooled it to 1400 K in 9 ps and then to 100 K, and relaxed it. r²SCAN in our DFT code at 500 eV (PAW, Γ point, dipole correction) then relaxed it for up to 12 steps, towards 0.12 eV/Å. Atoms tagged 0 stayed where the potentials put them, and those tagged 2 moved as one body. The undoped stacks' and crystalline oxides' values were calculated beforehand in our DFT code, with the same PAW files. A threshold shift is the vacuum step of a blank, which is the same stack with a layer of HfO₂, less this stack's. The learned potential is poor for open 4f shells, so it melted Lu in place of Tm, and only the DFT relaxation tells the two apart. There Tm is trivalent, with its 4f electrons held in the core, so their levels are left out of the gap.", "check_against_measurements": "This method missed its check: for six elements, differences between mean shifts were 0.32 V off, where 0.25 was allowed and predicting no change gives 0.44. That supports a large change's direction, and not its size. The other quantities are unchecked. No measured shift was compared for Tm. No measured shift was compared for Zr.", "limits": "There is no silicon channel, gate metal or fixed charge, and the layer was put at the interface by hand. The potentials have no explicit long-range electrostatics. PET-MAD's energies favour large dipoles more than r²SCAN's do, so it probably exaggerates differences between layers. The slab's free faces can set its gap. The melt's height is fixed by an assumed volume for each oxide, which the added thickness mostly repeats.", "note": "This is one small glass. Its step scatters from glass to glass by 0.6 to 1.2 V, depending on the layer, so only the mean of many is a prediction. A state's shares are as our DFT code divides it among the atoms, and another division would give other shares.", "caution": "Some of these results are doubtful; see the notes after them.", "zero_of_the_shifts": "The blank only adds HfO₂ to HfO₂, which should shift nothing, yet its vacuum step lies 0.26 ± 0.05 V from that of the stack with no layer, for an unknown cause. So the zero of these shifts is unsure by about that much, and those from the blank were mostly more negative than the measured ones. This layer's mean shift is negative from the blank and positive from the stack with no layer, so the calculation doesn't show which way it moves a threshold.", "threshold_shift_of_all_cells_V": {"mean": -0.135, "standard_error": 0.071, "cells": 128, "mean_from_the_stack_with_no_layer": 0.13}, "r2SCAN": {"vacuum_step_hafnia_less_silica_eV": -0.342, "slab_gap_eV": 3.114, "highest_filled_state_shares": {"O": 0.95, "Si": 0.01, "Hf": 0.02, "Tm": 0.01, "Zr": 0.01}, "lowest_empty_state_shares": {"O": 0.58, "Si": 0.42, "Hf": 0.0, "Tm": 0.0, "Zr": 0.0}, "threshold_shift_V": -1.354, "largest_force_left_eV_per_angstrom": 0.107, "dopants": {"Tm": {"effective_coordination_number": 5.68, "oxygen_bond_angstrom": 2.226, "share_of_its_oxygens_on_Si": 0.42, "share_of_its_oxygens_on_Hf": 0.5}, "Zr": {"effective_coordination_number": 5.05, "oxygen_bond_angstrom": 2.082, "share_of_its_oxygens_on_Si": 0.35, "share_of_its_oxygens_on_Hf": 0.55}}, "Si_O_Si_bridges": 41, "oxygens_on_one_Si": 13, "O_O_bonds": 0}, "structure_from_the_learned_potentials": {"cell_angstrom": [10.5, 10.5, 29.0], "elements": "O O O O O Si Si O O O O O O O Si O O Si O O O Si Si Si Si O O Si O O O Si O Si O O O O O O O Si O O O Si O Si O O Si Si O O Si O Si O O Si Si O O O Si O Si O O Si O Si O O O O Hf Hf O Hf Hf O O O O O O O O Hf O O Hf Hf O Hf O Hf Hf O O O Hf O Hf Hf O Hf O Hf O O O O Hf O Hf Hf O Hf O Hf O Hf O O O O O O O O O O O O O O O Hf Hf Hf O O Tm O Zr O Zr Tm O O O Zr O O O Tm O O O O Tm Zr O O", "tags": "0001000011000001111000010111010011111001001001101011111011010011100111102112122122111112222121222111112112221121221212221112111222121122212121121111111111111111111111", "positions_angstrom": [[8.595, 2.858, 5.145], [7.49, 2.323, 7.455], [4.572, 2.184, 7.74], [6.12, 4.496, 14.709], [8.938, 7.068, 8.396], [7.246, 3.088, 6.046], [4.482, 1.883, 6.15], [7.182, 4.684, 6.329], [6.481, 9.978, 14.258], [2.644, 1.36, 8.988], [0.291, 10.341, 7.81], [3.583, 8.041, 5.693], [9.866, 8.601, 6.103], [5.073, 6.066, 6.257], [10.054, 2.414, 5.747], [1.98, 4.113, 12.002], [6.505, 7.191, 14.001], [3.769, 2.618, 9.13], [4.395, 2.294, 10.552], [5.875, 2.416, 5.466], [7.478, 7.368, 6.295], [3.532, 6.531, 6.297], [8.811, 2.454, 8.377], [5.103, 10.293, 11.533], [6.568, 6.095, 6.832], [1.222, 5.612, 9.844], [1.758, 6.669, 14.172], [6.746, 2.124, 12.318], [2.935, 6.519, 7.818], [3.511, 4.286, 9.385], [10.207, 0.818, 5.409], [3.209, 9.513, 6.281], [3.563, 3.888, 14.364], [0.654, 9.85, 11.312], [0.911, 8.713, 12.424], [0.402, 0.768, 12.079], [9.003, 1.197, 9.319], [2.65, 5.409, 5.484], [6.499, 6.269, 8.453], [4.465, 10.073, 10.046], [4.184, 0.282, 5.905], [2.167, 3.931, 6.024], [1.922, 9.769, 10.299], [8.343, 9.506, 7.922], [10.048, 2.59, 7.357], [7.948, 6.054, 9.14], [5.378, 2.898, 12.876], [9.527, 10.202, 8.819], [8.542, 4.032, 9.084], [0.786, 3.398, 5.321], [5.07, 3.313, 14.464], [0.562, 7.391, 13.332], [9.913, 9.506, 10.225], [5.654, 8.828, 12.044], [0.844, 5.018, 11.377], [2.064, 4.099, 7.659], [3.045, 10.277, 9.262], [4.074, 0.374, 12.675], [1.741, 9.798, 5.685], [8.55, 4.184, 10.779], [8.673, 8.107, 7.127], [3.147, 9.31, 7.883], [0.213, 6.263, 12.169], [6.411, 0.786, 11.498], [5.793, 8.643, 13.662], [3.262, 2.797, 5.62], [2.335, 5.307, 8.73], [8.062, 5.771, 10.694], [4.268, 8.633, 14.286], [6.52, 6.005, 15.125], [10.049, 3.981, 11.21], [0.245, 10.005, 6.219], [4.017, 2.7, 23.788], [5.162, 2.766, 20.211], [2.402, 8.05, 18.017], [1.576, 2.7, 23.849], [9.261, 0.884, 19.731], [2.725, 4.449, 23.423], [9.225, 7.949, 21.834], [1.56, 9.936, 17.85], [0.137, 6.198, 22.324], [9.266, 9.704, 23.785], [5.166, 6.199, 20.165], [1.752, 4.514, 18.73], [0.019, 5.837, 16.524], [2.605, 6.38, 19.904], [5.601, 1.037, 18.355], [9.265, 2.704, 23.787], [6.824, 2.701, 23.842], [2.724, 0.949, 23.422], [6.505, 0.952, 22.024], [9.851, 3.6, 17.996], [7.971, 4.451, 23.416], [3.553, 4.482, 19.773], [1.576, 9.698, 23.847], [0.138, 2.701, 22.318], [9.228, 0.957, 21.831], [1.25, 2.618, 18.259], [3.934, 1.006, 19.648], [7.624, 7.562, 18.318], [5.136, 9.687, 20.156], [2.685, 2.616, 19.868], [2.724, 7.948, 23.424], [7.925, 2.438, 19.692], [1.241, 6.349, 18.113], [5.387, 6.202, 22.314], [6.501, 4.452, 22.025], [7.972, 7.95, 23.416], [2.697, 1.118, 17.867], [6.393, 2.901, 18.456], [3.977, 0.952, 21.837], [2.599, 9.867, 19.691], [6.825, 6.202, 23.84], [4.018, 9.704, 23.794], [9.144, 8.156, 19.605], [3.976, 7.955, 21.837], [3.652, 8.11, 19.782], [7.974, 0.952, 23.414], [1.253, 0.95, 22.033], [0.14, 9.699, 22.318], [10.039, 6.188, 19.838], [9.158, 4.228, 19.698], [7.432, 2.576, 16.688], [5.387, 2.701, 22.315], [4.898, 4.373, 18.182], [0.06, 0.831, 18.168], [10.465, 2.648, 20.225], [1.251, 4.452, 22.037], [1.578, 6.199, 23.855], [4.02, 6.202, 23.791], [10.371, 9.666, 20.249], [6.826, 9.702, 23.842], [2.26, 9.68, 15.948], [4.954, 7.956, 18.234], [9.222, 4.457, 21.832], [3.974, 4.455, 21.834], [9.266, 6.2, 23.796], [7.452, 4.772, 18.789], [1.253, 7.945, 22.036], [6.272, 9.604, 18.059], [5.386, 9.702, 22.319], [7.476, 0.944, 15.395], [9.508, 1.34, 15.305], [6.503, 7.952, 22.025], [9.298, 3.902, 16.022], [7.928, 9.888, 19.44], [0.313, 1.793, 13.908], [7.453, 3.214, 11.323], [1.847, 4.818, 15.157], [3.28, 2.479, 12.312], [7.989, 5.79, 15.769], [0.083, 3.774, 14.204], [5.196, 1.883, 15.233], [6.057, 6.172, 18.335], [9.873, 7.821, 14.321], [7.708, 9.856, 16.662], [5.515, 6.498, 16.292], [9.139, 7.583, 16.206], [1.33, 3.247, 16.359], [2.668, 5.913, 16.643], [4.841, 9.826, 16.545], [10.358, 8.228, 17.956], [3.699, 7.838, 16.246], [3.822, 0.142, 14.918], [7.709, 1.936, 13.572], [2.25, 1.45, 14.165]]}, "structure_after_r2SCAN": {"cell_angstrom": [10.5, 10.5, 29.0], "elements": "O O O O O Si Si O O O O O O O Si O O Si O O O Si Si Si Si O O Si O O O Si O Si O O O O O O O Si O O O Si O Si O O Si Si O O Si O Si O O Si Si O O O Si O Si O O Si O Si O O O O Hf Hf O Hf Hf O O O O O O O O Hf O O Hf Hf O Hf O Hf Hf O O O Hf O Hf Hf O Hf O Hf O O O O Hf O Hf Hf O Hf O Hf O Hf O O O O O O O O O O O O O O O Hf Hf Hf O O Tm O Zr O Zr Tm O O O Zr O O O Tm O O O O Tm Zr O O", "tags": "0001000011000001111000010111010011111001001001101011111011010011100111102112122122111112222121222111112112221121221212221112111222121122212121121111111111111111111111", "positions_angstrom": [[8.595, 2.858, 5.145], [7.49, 2.323, 7.455], [4.572, 2.184, 7.74], [6.464, 4.233, 14.652], [8.938, 7.068, 8.396], [7.246, 3.088, 6.046], [4.482, 1.883, 6.15], [7.182, 4.684, 6.329], [6.858, 9.628, 13.957], [2.666, 1.391, 9.024], [0.291, 10.341, 7.81], [3.583, 8.041, 5.693], [9.866, 8.601, 6.103], [5.073, 6.066, 6.257], [10.054, 2.414, 5.747], [2.031, 3.985, 12.058], [6.497, 6.887, 13.552], [3.809, 2.636, 9.138], [4.531, 2.331, 10.506], [5.875, 2.416, 5.466], [7.478, 7.368, 6.295], [3.532, 6.531, 6.297], [8.811, 2.454, 8.377], [5.26, 10.245, 11.38], [6.568, 6.095, 6.832], [1.274, 5.589, 9.894], [2.12, 6.734, 14.178], [6.983, 1.968, 12.228], [2.935, 6.519, 7.818], [3.526, 4.296, 9.364], [10.207, 0.818, 5.409], [3.209, 9.513, 6.281], [3.83, 3.827, 14.156], [0.735, 9.736, 11.209], [1.117, 8.606, 12.285], [0.459, 0.665, 11.909], [9.016, 1.194, 9.316], [2.65, 5.409, 5.484], [6.499, 6.269, 8.453], [4.555, 10.131, 9.916], [4.184, 0.282, 5.905], [2.167, 3.931, 6.024], [1.991, 9.696, 10.199], [8.343, 9.506, 7.922], [10.048, 2.59, 7.357], [7.947, 6.061, 9.145], [5.637, 2.699, 12.832], [9.527, 10.202, 8.819], [8.599, 4.038, 9.059], [0.786, 3.398, 5.321], [5.278, 3.145, 14.392], [0.873, 7.368, 13.332], [9.954, 9.423, 10.166], [5.77, 8.73, 11.75], [0.945, 4.939, 11.414], [2.064, 4.099, 7.659], [3.096, 10.302, 9.226], [4.29, 0.306, 12.566], [1.741, 9.798, 5.685], [8.629, 4.179, 10.751], [8.673, 8.107, 7.127], [3.147, 9.31, 7.883], [0.413, 6.133, 12.326], [6.602, 0.694, 11.33], [5.945, 8.445, 13.35], [3.262, 2.797, 5.62], [2.335, 5.307, 8.73], [8.099, 5.751, 10.691], [4.46, 8.547, 14.019], [6.634, 5.864, 14.809], [10.12, 3.975, 11.195], [0.245, 10.005, 6.219], [4.321, 2.422, 23.471], [5.456, 2.5, 19.889], [2.602, 7.773, 17.758], [1.88, 2.421, 23.532], [9.516, 0.63, 19.428], [3.029, 4.171, 23.106], [9.529, 7.67, 21.517], [1.772, 9.654, 17.656], [0.44, 5.92, 22.007], [9.57, 9.426, 23.467], [5.513, 5.853, 19.84], [1.943, 4.249, 18.572], [0.198, 5.58, 16.308], [2.911, 6.097, 19.644], [5.887, 0.742, 18.084], [9.569, 2.425, 23.47], [7.128, 2.423, 23.524], [3.028, 0.671, 23.105], [6.809, 0.673, 21.706], [10.175, 3.293, 17.629], [8.275, 4.172, 23.098], [3.833, 4.21, 19.475], [1.879, 9.419, 23.53], [0.442, 2.422, 22.001], [9.532, 0.679, 21.514], [1.563, 2.349, 17.981], [4.211, 0.73, 19.345], [7.832, 7.28, 18.136], [5.425, 9.385, 19.835], [2.977, 2.337, 19.578], [3.028, 7.67, 23.107], [8.19, 2.225, 19.38], [1.437, 6.069, 17.893], [5.69, 5.923, 21.997], [6.804, 4.173, 21.707], [8.276, 7.672, 23.099], [2.98, 0.798, 17.606], [6.654, 2.595, 18.121], [4.281, 0.673, 21.52], [2.876, 9.593, 19.45], [7.128, 5.923, 23.523], [4.322, 9.425, 23.477], [9.369, 7.91, 19.365], [4.28, 7.677, 21.52], [3.902, 7.832, 19.479], [8.278, 0.673, 23.097], [1.557, 0.672, 21.716], [0.444, 9.42, 22.0], [10.28, 5.921, 19.531], [9.446, 3.936, 19.324], [7.75, 2.147, 16.393], [5.691, 2.422, 21.998], [5.175, 4.078, 17.855], [0.313, 0.591, 17.87], [10.73, 2.384, 19.908], [1.555, 4.173, 21.72], [1.881, 5.92, 23.538], [4.324, 5.923, 23.474], [10.649, 9.421, 19.936], [7.129, 9.424, 23.525], [2.42, 9.451, 15.726], [5.17, 7.637, 17.939], [9.526, 4.179, 21.515], [4.277, 4.177, 21.517], [9.57, 5.922, 23.478], [7.834, 4.465, 18.114], [1.557, 7.667, 21.718], [6.452, 9.277, 17.811], [5.69, 9.424, 22.001], [7.858, 0.502, 15.128], [9.818, 0.454, 14.965], [6.806, 7.674, 21.708], [9.158, 3.956, 15.907], [8.194, 9.648, 19.131], [0.406, 1.514, 13.766], [7.593, 3.137, 11.264], [1.941, 4.559, 15.006], [3.464, 2.407, 12.319], [8.108, 5.884, 15.462], [0.081, 3.457, 14.334], [5.233, 1.728, 15.162], [6.286, 5.884, 17.966], [10.168, 7.829, 14.258], [7.938, 9.412, 16.414], [5.59, 6.294, 15.944], [9.274, 7.605, 16.048], [1.985, 3.014, 16.177], [2.834, 5.607, 16.457], [5.062, 9.574, 16.3], [10.581, 8.009, 17.738], [3.696, 7.523, 15.819], [3.96, -0.018, 14.821], [8.023, 1.711, 13.415], [2.352, 1.296, 13.979]]}, "notes_on_the_results": {"known_limit": "Where our DFT code holds a lanthanide's 4f shell in the core, it uses pslibrary's PAW files with an added f projector. That projector was set by agreement with VASP, so a repeat in VASP isn't wholly independent. "}, "run_times": ["melt and quench of 2 cells with the learned potential PET-MAD, 64 runs (166 atoms): 2,627 to 6,850 s each on 4 vCPUs (AMD EPYC, Intel Xeon).", "r²SCAN relaxation in our DFT code, 128 runs (166 atoms): 137 to 1,995 s each on 16 vCPUs (AMD EPYC, Intel Xeon).", "HSE06 single point in our DFT code, 4 runs (166 atoms): 693 to 1,357 s each on 16 vCPUs (AMD EPYC, Intel Xeon)."]}